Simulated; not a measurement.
{"formula": "SrPO3F", "space_group": "P2_1/c", "property": "Bader charges", "method": {"name": "r²SCAN, with Bader's analysis of the density", "program": "our DFT code", "known_error": "In our tests on over 100 crystals, our DFT code's and VASP's mean charges of an element differed by 0.01 e in the median, and by about 0.3 e at most, in perchlorates, where our DFT code's match a calculation with all the electrons."}, "notes": ["A Bader charge is not an oxidation state: in a salt it's usually smaller, and in an alloy it also counts how the atoms share the space.", "Our own script averages the atoms' charges, and gives any maximum of the density on a bond between two like atoms of a non-metal or metalloid to those atoms.", "The remaining notes are on the crystal's structure and ground state.", "The gap in r²SCAN is typically 20 to 30% too narrow, by our tests."], "values": {"mean_charges_e": {"Sr": 1.72, "P": 3.87, "O": -1.58, "F": -0.86}, "mean_basin_volumes_Å3": {"Sr": 16.5, "P": 2.8, "O": 16.2, "F": 13.7}}, "structure": {"cell": {"a": 6.707, "b": 7.118, "c": 8.724, "beta": 128.26}, "sites": [["Sr", "4e", 0.1651, 0.1376, 0.271], ["P", "4e", 0.2839, 0.6451, 0.1799], ["O", "4e", 0.1152, 0.6831, 0.6172], ["O", "4e", 0.1985, 0.0136, 0.741], ["O", "4e", 0.3529, 0.5994, 0.0494], ["F", "4e", 0.4419, 0.2042, 0.1224]], "relaxed_in": "r²SCAN", "starting_structure": "a calculated one from the Materials Cloud three-dimensional crystals database, as copied in the data set Massive Atomic Diversity"}, "ground_state": {"method": "r²SCAN", "program": "our DFT code", "energy_above_hull_meV_per_atom": 0, "magnetic_order": "none"}, "run_times": {"this_property": ["Our DFT code, r²SCAN single point with Bader charges (24 atoms, 126 k-points): 12 s on 16 vCPUs (AMD EPYC)."]}}